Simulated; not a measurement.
{"formula": "Y6Al2CN", "space_group": "Fm-3m", "property": "relaxed structure and formation energy", "method": {"name": "r²SCAN", "program": "dft", "known_error": "On alloys and other crystals with few anions or none in our tests, it missed measured formation enthalpies by 0.05 eV per atom and volumes by 1.5% on average. Its competing phases and elements may have used any of our builds. Put on one zero, their energies agreed within 0.13 meV per atom in nine of ten, but about one magnetic run in fifty ended in another state."}, "notes": ["A learned potential took the relaxation's first steps, and DFT finished it. No distortion of lower symmetry was looked for, except any that an order of spins or orbitals brings, so the crystal may be unstable against one.", "The hull is built from a list of measured and predicted phases of these elements, in the same method. Most of those were relaxed by a learned potential and then loosely by DFT, which in a few left the potential's cell as it was.", "In our tests the cohesive energies of 22 transition metals missed by 0.4 eV per atom on average, and a compound carries its elements' errors in proportion.", "The states at the Fermi level are averaged over about 0.1 eV.", "Our list of phases has no other structure of this formula, so none was compared."], "values": {"formation_energy_eV_per_atom": -0.808, "energy_above_hull_meV_per_atom": 0, "cohesive_energy_eV_per_atom": 5.24, "band_gap_eV": 0.0, "states_at_fermi_level_per_eV_per_atom": 0.28, "unenhanced_sommerfeld_coefficient_mJ_per_K2_per_mol_of_atoms": 0.67, "density_g_per_cm3": 4.53, "volume_Å3_per_atom": 22.49, "magnetic_order": "none", "dimensions_of_bonding": 3, "is_polar": false, "nearest_neighbours_Å": {"Y–N": 2.41, "Y–C": 2.42, "Y–Al": 3.41}, "neighbours": {"Y": "1 N at 2.41 Å, 1 C at 2.42 Å (N–Y–C 180°), 8 Y (4 at 3.40 and 4 at 3.42 Å) and 4 Al at 3.41 Å", "Al": "12 Y at 3.41 Å [cuboctahedron]", "C": "6 Y at 2.42 Å [CY₆ octahedron]", "N": "6 Y at 2.41 Å [NY₆ octahedron]"}, "lowest_mixture_of_other_formulas": [{"formula": "Y3AlC", "space_group": "Pm-3m", "share_of_atoms": 0.5, "formation_energy_eV_per_atom": -0.534, "structure_is_from": "the Materials Project"}, {"formula": "Y3AlN", "space_group": "Pm-3m", "share_of_atoms": 0.5, "formation_energy_eV_per_atom": -1.059, "structure_is_by_analogy": true}], "energy_above_that_mixture_meV_per_atom": -11}, "structure": {"cell": {"a": 9.654}, "sites": [["Y", "24e", 0.2507, 0, 0], ["Al", "8c", 0.25, 0.25, 0.25], ["C", "4a", 0, 0, 0], ["N", "4b", 0.5, 0.5, 0.5]], "relaxed_in": "r²SCAN", "before_relaxation": {"source": "a guess, made by putting other elements into another crystal's structure, and relaxing or resizing it with learned potentials", "space_group": "Fm-3m", "cell": {"a": 9.668}, "sites": [["Y", "24e", 0.2508, 0, 0], ["Al", "8c", 0.25, 0.25, 0.25], ["C", "4a", 0, 0, 0], ["N", "4b", 0.5, 0.5, 0.5]]}}, "notes_on_the_results": {"notes": ["The formation energy is relative to hcp Y (ferromagnetic in r²SCAN, unlike the real metal; the moments lower that metal by about 40 meV per Y atom), fcc Al, graphite and N₂ molecules.", "The relaxed crystal is itself among the listed phases, one built by analogy with a form of Y₆Al₂CO.", "No lower state came from starting with parallel spins."]}, "run_times": {"relaxation_and_ground_state": ["The learned potential PET-MAD, first guess at the structure, which DFT may not use (10 atoms): 8 s on 4 vCPUs (Intel Xeon).", "r²SCAN single point, 5 runs (10 atoms): from 6 s (5×5×5 k-mesh, light settings) to 10 s (5×5×5 k-mesh, spin-polarised, light settings) on 4 vCPUs (AMD EPYC), summing to 44 s.", "r²SCAN relaxation (10 atoms, 6×6×6 k-mesh, 4 steps): 11 s on 4 vCPUs (AMD EPYC).", "r²SCAN single point with band energies (10 atoms, 6×6×6 k-mesh, bands at 45 k-points): 11 s on 4 vCPUs (AMD EPYC).", "Together these used 4.9 vCPU-minutes."]}}